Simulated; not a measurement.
{"formula": "La4SiN2", "space_group": "Cmcm", "property": "orbital make-up of the electronic states", "method": {"name": "r²SCAN, with Löwdin's projections of the states", "program": "our DFT code", "known_error": "In our tests on 61 crystals, our DFT code and VASP agreed within 0.05 eV on a centre and 1 point on a share nine times in ten, but another choice of orbitals often changes a share by 10 to 60% of itself, and typically moves a centre by 0.1 eV, or by 0.3 for an early metal's d and 0.7 for a metal's p."}, "notes": ["Our DFT code projects the states on free atoms' orbitals, made orthogonal by Löwdin's method, and our own script averages over energy, so counts and shares are approximate.", "A shell's centre is the mean energy of the middle 80% of its filled states, over all its element's atoms, and its marks are the means around their 10% and 90% points. Its count includes its share of the bonds, so a formally empty shell has one too.", "What a shell has below the lowest energy that is counted, as in the 2s bands of N, O and F, is left out, so its count can be short.", "Energies are from the Fermi level, and states are counted down to −12 eV. A shell may have gaps between its marks, so its centre is a mean and needn't be a level. Weight in a distant band can pull a mark far out, and the centre too.", "Densities of states are of both spins, and are converged to about 5%, except beside narrow peaks and in dips. Those at the Fermi level are averaged over about 0.1 eV, so beside a steep edge they take in its tail.", "The rest of the states lies in shells that aren't named, such as most elements' outer s, or in no orbital, as between the atoms. Most metals' empty p shells aren't projected on, so their neighbours' counts and shares take in part of that weight.", "The d shell of La is wide enough to take in part of the neighbours' states, so its weight in the filled states and at the Fermi level can be too high.", "The f shell of La is empty in the free atom, so its count is mixed in from other states, and its weight in the filled states and at the Fermi level depends much on the projection."], "structure": {"cell": {"a": 4.035, "b": 12.554, "c": 12.75}, "sites": [["La", "4a", 0, 0, 0], ["La", "4c", 0, 0.4236, 0.25], ["La", "8f", 0, 0.2696, 0.6105], ["Si", "4c", 0, 0.0953, 0.25], ["N", "8f", 0, 0.3586, 0.0536]], "relaxed_in": "r²SCAN", "starting_structure": "a calculated one from the Alexandria database"}, "values": {"filled_shells": {"La 5d": {"electrons_per_atom": 1.8, "centre_eV": -2.03, "lower_mark_eV": -4.3, "upper_mark_eV": -0.2}, "La 4f": {"electrons_per_atom": 0.2, "centre_eV": -2.01, "lower_mark_eV": -3.4, "upper_mark_eV": -0.3}, "Si 3p": {"electrons_per_atom": 2.9, "centre_eV": -1.5, "lower_mark_eV": -2.5, "upper_mark_eV": -0.8}, "N 2p": {"electrons_per_atom": 3.9, "centre_eV": -2.83, "lower_mark_eV": -3.5, "upper_mark_eV": -1.9}}, "states_at_the_fermi_level_per_eV_per_atom": 0.53, "mean_states_per_eV_per_atom_in_ranges_from_the_fermi_level": {"−1.5 to 0 eV": 0.49, "−0.3 to 0 eV": 0.56, "0 to 0.3 eV": 0.61, "0 to 1.5 eV": 0.72}, "shares_at_the_fermi_level_percent": {"La 5d": 78, "La 4f": 8, "Si 3p": 4, "N 2p": 4, "the rest": 7}, "states_at_the_fermi_level_per_eV_per_atom_of_its_element": {"La 5d": 0.72, "La 4f": 0.072, "Si 3p": 0.14, "N 2p": 0.07}}, "ground_state": {"method": "r²SCAN", "program": "our DFT code", "energy_above_hull_meV_per_atom": 58, "magnetic_order": "none"}, "notes_on_the_results": {"notes": ["Within 1.5 eV of the Fermi level the density of states, per eV and atom and averaged over about 0.1 eV, is highest (1.02) at +1.40 eV. Within 1.5 eV of the Fermi level it is lowest (0.12) at −0.75 eV."]}, "run_times": {"this_property": ["Our DFT code, r²SCAN single point with density of states (14 atoms, 243 k-points, 1,734-point k-mesh for the density of states): 52 s on 16 vCPUs (AMD EPYC)."]}}